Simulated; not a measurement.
{"property": "migration barrier of a dopant or an impurity", "host": "GeO2", "host_structure": "rutile", "guest": "Pd", "defect": "interstitial Pd", "charge": 0, "unpaired_electrons": 0, "choice_of_charge": "A rough first look in r²SCAN tried the charges +2, +1 and 0. This one was taken as the lowest of those over part of the gap. It needn't be the stable one at a given Fermi level.", "definition": "The highest point of the lowest path that was found on which the guest can travel without end in at least one direction, counted from the defect's lowest form (a form is a relaxed local minimum), at a fixed charge and spin. As for diffusion in equilibrium, the path needn't pass through that form, though a guest that starts there has to get out of it first. The guest may take a host atom's site while that atom stays beside it (within 3.3 Å for the lowest form, unless the path has a lower one, and about 4.7 Å on the way, or 0.3 Å more in the larger cell). It leaves out the energy to form the defect, and any trapping at others.", "method": "Plane-wave PAW DFT in our DFT code, on the host's r²SCAN lattice, with the supercell fixed and all atoms free. Forms were relaxed from many starts and joined by climbing-image elastic bands, in r²SCAN at 420 eV, in 96 sites with one mean-value k-point. The search then went on from its low forms and hops in 288 sites with one mean-value k-point. In all it took 63 relaxations and 49 bands in r²SCAN. r²SCAN's barrier is from single points on the deciding structures, at 520 eV with 2×2×2 k-points. HSE06's adds to each of those the change from r²SCAN to HSE06 in the 96-site cell, where both relaxed the forms and the bands. HSE06 had no search of its own. The barrier has no spin polarisation. Single points at 420 eV, with the searches' k-points, then tested the lowest form and the highest saddle against r²SCAN's triplet and, if that lay under 2.5 eV above, against a start with opposite spins. Warnings about magnetism can come from those. There is no zero-point, thermal, spin–orbit or added dispersion term.", "known_errors": "Against measured barriers of interstitials, r²SCAN missed 13 in covalent semiconductors, mostly silicon, by 0.11 eV on average (at worst 0.75 too low); 5 of H, Li and He in TiO₂, SnO₂ and In₂O₃ by 0.42 eV on average (at worst 1.15 too low); and 10 loosely measured ones, most in nitrides, by 0.43 eV on average (at worst 1.15 too low). HSE06 did about as well. None was of a halogen or in HfO₂, ZrO₂ or Al₂O₃, and a measured barrier can include trapping or be along a harder direction. The search can miss a lower form or path. A second one, with other random starts and twice the effort, moved 3 of 97 barriers by over 0.1 eV. VASP, on the same structures, came within 0.02 eV of 18 r²SCAN barriers of closed-shell defects in hosts with a gap, on average, and 0.11 at worst.", "migration_barrier_eV": {"r2SCAN": 0.18, "HSE06": 0.24}, "r2SCAN_barrier_is_for_travel": "along [0 0 1]", "directions": {"about": "These are r²SCAN's as relaxed, and those by extent count from form A. Directions and planes are in the conventional cell, and stand for their equivalents, which together may span more dimensions than one path does. All but the lowest had a lighter search, and so are upper bounds.", "r2SCAN_barriers_by_extent_of_travel_eV": {"along [0 0 1]": 0.18, "in all three dimensions": 1.72}}, "path": {"about": "Structures and energies here are r²SCAN's as relaxed, before the final single points, and energies count from form A. A letter stands for all of a form's copies by symmetry, and a hop may be taken either way. Up to five of the lowest forms are listed, with those on the path. Other atoms than those named may lie well off their sites.", "forms": {"A": {"r2SCAN_energy_eV": 0.0, "is": "Pd between the sites. Nearest to the guest are 4 O at 2.00 to 2.29 Å and 2 Ge at 2.22 to 2.29 Å."}}, "hops": [{"hop": 1, "between": ["A", "A"], "largest_moves": "Pd by 1.4 Å", "r2SCAN_energies_along_it_eV": [0.0, 0.18, 0.18, 0.03, 0.0], "is_the_highest": true}, {"hop": 2, "between": ["A", "A"], "largest_moves": "Pd by 0.7 Å", "r2SCAN_energies_along_it_eV": [0.0, 0.05, 0.03, 0.0, 0.0]}], "a_sequence_of_hops_that_repeats": [1, 2], "at_the_highest_saddle": "Nearest to the guest are 1 O at 1.93 Å, 3 O at 2.15 to 2.34 Å and 2 Ge at 2.23 to 2.40 Å."}, "r2SCAN_as_relaxed_by_sites_in_the_supercell_eV": {"96": 0.21, "288": 0.18, "96, for the larger cell's form and saddle": 0.21}, "structures": {"about": "The cells are the host's r²SCAN ones. The atoms are those within 4.5 Å of the guest, in Å from it, as r²SCAN relaxed them. The saddle needn't lie beside the lowest form.", "space_group": "P4_2/mnm (136)", "conventional_cell_ang": [[4.41, 0.0, 0.0], [0.0, 4.41, 0.0], [0.0, 0.0, 2.87]], "supercell_ang": [[8.821, 8.821, 8.609], [8.821, -8.821, -8.609], [-8.821, 8.821, -8.609]], "lowest_form": ["Pd 0.00 0.00 0.00", "O 1.00 1.36 -1.08", "O -1.90 0.48 0.78", "O 1.21 -1.58 0.94", "Ge -0.21 2.07 0.78", "O -1.17 -1.84 -0.68", "Ge 2.12 -0.41 -0.78", "O 0.65 0.98 2.27", "O -1.64 0.46 -2.12", "Ge -2.62 -0.42 -0.69", "O 1.12 -1.30 -2.19", "Ge -0.26 -2.74 0.79", "Ge -0.27 1.88 -2.20", "O 2.82 0.41 0.75", "Ge 1.95 -0.45 2.21", "O -1.13 2.71 -0.70", "O -1.14 -1.78 2.17", "Ge -2.55 -0.45 2.19", "Ge -0.27 -2.63 -2.13", "O 1.12 3.25 0.74", "O 0.58 -3.51 -0.70", "O -1.12 2.68 2.20", "O 2.94 0.36 -2.21", "O -3.41 -1.33 0.74", "O 0.59 0.96 -3.62", "O 3.31 -1.79 -0.70", "O -1.64 0.44 3.60", "O 1.08 -1.29 3.65", "Ge -0.26 1.77 3.64", "O -3.90 0.94 -0.71", "Ge 1.93 -0.41 -3.60", "O -1.13 -1.76 -3.56", "O 1.02 3.35 -2.20", "O -3.36 -1.27 -2.14", "O 0.51 -3.60 2.24", "O 3.29 2.67 -0.72", "Ge -2.47 -0.39 -3.56", "O 3.35 -1.75 2.20", "O -1.65 -4.00 0.75", "Ge -0.29 -2.62 3.62"], "highest_saddle": ["Pd 0.00 0.00 0.00", "O -0.97 1.64 -0.25", "O 1.17 -1.80 -0.17", "Ge -2.17 -0.47 -0.21", "O 1.86 0.52 1.23", "O -1.19 -1.47 1.38", "Ge 0.20 2.03 1.26", "O 1.79 0.52 -1.63", "O -1.16 -1.40 -1.72", "Ge 0.25 1.97 -1.63", "Ge 2.71 -0.35 -0.20", "O -0.59 1.00 2.67", "Ge 0.28 -2.67 1.28", "O 1.19 2.75 -0.19", "Ge 0.28 -2.64 -1.64", "O -2.83 0.43 1.27", "O -0.57 0.99 -3.04", "O -2.84 0.43 -1.66", "Ge -1.92 -0.41 2.69", "O 1.15 -1.73 2.66", "O -0.56 -3.49 -0.19", "Ge -1.91 -0.41 -3.08", "O 1.15 -1.72 -3.04", "Ge 2.54 -0.38 2.66", "O -1.05 3.38 1.30", "O -3.35 -1.80 -0.19", "O 3.43 -1.27 1.24", "O -1.01 3.39 -1.69", "Ge 2.52 -0.37 -3.05", "O 1.15 2.71 2.68", "O 3.41 -1.26 -1.63", "O 3.97 0.99 -0.20", "O 1.16 2.70 -3.06", "O -3.27 2.74 -0.19", "O -1.05 -1.24 4.13", "O 1.65 0.49 4.09", "O 1.67 -3.95 1.25", "O -0.51 -3.53 2.73"]}, "warnings_in_any_run_including_those_set_aside": {"cutoff_below_recommended": "The cutoff of 420 eV is below the recommended 500 eV.", "changed_orbitals": "An atom's p, d or f electrons moved to other orbitals or atoms between two SCF runs.", "neb_electronic_states": "The barrier may be based on energies from two different electronic states.", "lost_moment": "An atom or the cell lost its initial magnetic moment."}, "run_times": ["a first look at one charge, with several r²SCAN relaxations side by side, in our DFT code (97 atoms): 333 s on 16 vCPUs (AMD EPYC).", "a stretch of the search, which is many r²SCAN relaxations and elastic bands, in our DFT code, 4 runs (97 to 289 atoms): 1,320 to 7,427 s each on 16 vCPUs (AMD EPYC).", "r²SCAN single point, in our DFT code, 2 runs (97 atoms): 19 to 22 s each on 16 vCPUs (AMD EPYC).", "r²SCAN single point, at the higher cutoff and on the finer mesh, in our DFT code, 3 runs (289 atoms): 385 to 436 s each on 16 vCPUs (AMD EPYC).", "relaxations in r²SCAN and then in HSE06, in our DFT code (97 atoms): 114 s on 16 vCPUs (AMD EPYC).", "elastic bands in r²SCAN and then in HSE06, with their ends' relaxations, in our DFT code, 2 runs (97 atoms): 584 to 784 s each on 16 vCPUs (AMD EPYC).", "HSE06 single point, in our DFT code (97 atoms): 71 s on 16 vCPUs (AMD EPYC).", "r²SCAN single points that test a closed shell against spin-polarised states, in our DFT code (289 atoms): 771 s on 16 vCPUs (AMD EPYC).", "r²SCAN and HSE06 single points that test a closed shell against spin-polarised states, in our DFT code, 2 runs (97 atoms): 373 to 381 s each on 16 vCPUs (AMD EPYC)."]}